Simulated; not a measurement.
{"formula": "LuIr", "space_group": "Pm-3m", "property": "relaxed structure and ground state", "method": {"name": "LAK", "program": "VASP 6.6.1", "in_general": "The crystal is relaxed with density functional theory in VASP, a plane-wave PAW code, using LAK, a meta-GGA functional, with spin. DFT starts from a learned potential's guess (PET-MAD or PET-OMat) where that lies near the starting structure, and from the starting structure too where the guess goes far. A few collinear magnetic orders are tried wherever a moment survives, and the relaxation keeps the starting symmetry unless such an order lowers it. All this is at 0 K, for perfectly ordered crystals, without zero-point energy, spin–orbit coupling, a Hubbard U or long-range dispersion forces. VASP gives the energies, forces and stresses, and our own optimiser moves the atoms and the cell, with the stress corrected for the finite cutoff."}, "structure": {"cell": {"a": 3.385}, "sites": [["Lu", "1a", 0, 0, 0], ["Ir", "1b", 0.5, 0.5, 0.5]], "relaxed_in": "LAK", "starting_structure": "a measured one from the Crystallography Open Database", "before_relaxation": {"space_group": "Pm-3m", "cell": {"a": 3.332}, "sites": [["Lu", "1a", 0, 0, 0], ["Ir", "1b", 0.5, 0.5, 0.5]]}}, "values": {"volume_Å3_per_atom": 19.4, "density_g_per_cm3": 15.72, "formation_energy_eV_per_atom": -1.048, "band_gap_eV": 0.0, "magnetic_order": "antiferromagnetic", "net_spin_moment_μB_per_formula_unit": 0.0, "largest_atomic_spin_moment_μB": 0.47}, "measured": ["Measured at an unlisted temperature: a = 3.332 Å (Dwight et al., Acta Crystallographica 18, 835, 1965; COD 2310895). The relaxed volume is 4.8% larger."], "notes_on_the_results": {"notes": ["Relaxed LuIr: space group Pm-3m, 2 atoms in the primitive cell, 19.40 Å³ per atom, 15.72 g/cm³", "Neighbours: Lu has 8 Ir at 2.93 Å and 6 Lu at 3.39 Å. Ir has 8 Lu at 2.93 Å and 6 Ir at 3.39 Å.", "Formation energy: −1.048 eV per atom, from hcp Lu (space group P6_3/mmc, ferromagnetic in LAK, unlike the real metal) and fcc Ir (space group Fm-3m).", "Magnetism: antiferromagnetic, with no net moment. Spins are opposed in 1/3 of the Ir–Ir pairs at 3.39 Å and in 2/3 at 4.79 Å. The spins form alternating (100) layers, 3.4 Å apart. The moments within atomic spheres, whose radii are about 0.4 of each atom's shortest bond and so grow with it, are Ir ±0.47 μB. DFT often gives a metal weak moments that the real one lacks, so these may not be real.", "This is the lowest state found from six collinear starts. On the structure relaxed from parallel spins, rougher runs with fewer k-points give the states these energies in meV per Ir, by the share of Ir–Ir pairs that are opposed: no moments, −0.2; parallel (0.4 μB on Ir), 0; this order (1/3 at 3.38 Å), +0.3. With each relaxed and with the full k-points, this state lies 17.0 meV per Ir below parallel spins.", "This order strains the crystal by up to 1.6%, which is averaged out in the structure above.", "Band gap (LAK): none, so it is a metal. Its electrons could fill whole bands, but these overlap the next by at least 0.92 eV. The density of states at the Fermi level, averaged over about 0.1 eV, is 0.14 per eV per atom."]}, "run_times": {"this_calculation": ["VASP, LAK single point, 9 runs (light settings): from 41 s (2 atoms, 128 k-points, spin-polarised) to 4.5 min (4 atoms, 512 k-points, spin-polarised) on 4 vCPUs (AMD EPYC), summing to 23 min.", "VASP, LAK single point (8 atoms, 256 k-points, spin-polarised, light settings): 4.0 min on 16 vCPUs (Intel Xeon).", "The learned potential PET-OMat, finite-difference Hessian to precondition DFT's relaxation, 5 runs: from 7 s to 12 s (both of those: 2 atoms) on 4 vCPUs (AMD EPYC), summing to 53 s.", "VASP, LAK relaxation (2 atoms, 1,372 k-points, spin-polarised, 3 steps): 5.5 min on 4 vCPUs (AMD EPYC).", "VASP, LAK relaxation, 4 runs (spin-polarised): from 3.3 min (2 atoms, 3,456 k-points, 3 steps) to 23 min (4 atoms, 1,728 k-points, 4 steps) on 16 vCPUs, summing to 43 min.", "VASP, LAK single point with band energies (4 atoms, 1,728 k-points, bands at 158 k-points, spin-polarised): 7.8 min on 16 vCPUs (AMD EPYC).", "Together these used 17 vCPU-hours."]}}